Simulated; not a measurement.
{"material": "amorphous SiO₂/largely crystalline HfO₂ with an oxide layer of 75% Ga and 25% Sm", "family": "dipole layers between amorphous silica and largely crystalline hafnia", "design": {"dopant": "Ga", "codopant": "Sm", "share": 25}, "added_cations_1e14_per_cm2": {"Ga": 5.44, "Sm": 1.81}, "method": "Learned potentials made this structure. NEP89 quenched the two films, and PET-MAD relaxed them, and then, with every mass set to 25 u, melted the middle of the stack at 5000 K, held it at 3200 K for 4.5 ps, cooled it to 1400 K in 9 ps and then to 100 K, and relaxed it. r²SCAN in our DFT code at 500 eV (PAW, Γ point, dipole correction) then relaxed it for up to 12 steps, towards 0.12 eV/Å. Atoms tagged 0 stayed where the potentials put them, and those tagged 2 moved as one body. The undoped stacks' and crystalline oxides' values were calculated beforehand in our DFT code, with the same PAW files. A threshold shift is the vacuum step of a blank, which is the same stack with a layer of HfO₂, less this stack's. The learned potential is poor for open 4f shells, so it melted Y in place of Sm, and only the DFT relaxation tells the two apart. There Sm is trivalent, with its 4f electrons held in the core, so their levels are left out of the gap.", "check_against_measurements": "This method missed its check: for six elements, differences between mean shifts were 0.32 V off, where 0.25 was allowed and predicting no change gives 0.44. That supports a large change's direction, and not its size. The other quantities are unchecked. No measured shift was compared for Ga. No measured shift was compared for Sm.", "limits": "There is no silicon channel, gate metal or fixed charge, and the layer was put at the interface by hand. The potentials have no explicit long-range electrostatics. PET-MAD's energies favour large dipoles more than r²SCAN's do, so it probably exaggerates differences between layers. The slab's free faces can set its gap. The melt's height is fixed by an assumed volume for each oxide, which the added thickness mostly repeats.", "note": "This is one small glass. Its step scatters from glass to glass by 0.6 to 1.2 V, depending on the layer, so only the mean of many is a prediction. A state's shares are as our DFT code divides it among the atoms, and another division would give other shares.", "caution": "Some of these results are doubtful; see the notes after them.", "zero_of_the_shifts": "The blank only adds HfO₂ to HfO₂, which should shift nothing, yet its vacuum step lies 0.26 ± 0.05 V from that of the stack with no layer, for an unknown cause. So the zero of these shifts is unsure by about that much, and those from the blank were mostly more negative than the measured ones. This layer's mean shift is negative from the blank and positive from the stack with no layer, so the calculation doesn't show which way it moves a threshold.", "threshold_shift_of_all_cells_V": {"mean": -0.118, "standard_error": 0.086, "cells": 127, "mean_from_the_stack_with_no_layer": 0.145}, "r2SCAN": {"vacuum_step_hafnia_less_silica_eV": -2.002, "slab_gap_eV": 4.073, "highest_filled_state_shares": {"Si": 0.03, "O": 0.95, "Hf": 0.01, "Ga": 0.01, "Sm": 0.0}, "lowest_empty_state_shares": {"Si": 0.02, "O": 0.53, "Hf": 0.33, "Ga": 0.08, "Sm": 0.04}, "threshold_shift_V": 0.224, "largest_force_left_eV_per_angstrom": 0.689, "dopants": {"Ga": {"effective_coordination_number": 4.23, "oxygen_bond_angstrom": 1.867, "share_of_its_oxygens_on_Si": 0.43, "share_of_its_oxygens_on_Hf": 0.62}, "Sm": {"effective_coordination_number": 5.12, "oxygen_bond_angstrom": 2.317, "share_of_its_oxygens_on_Si": 0.64, "share_of_its_oxygens_on_Hf": 0.64}}, "Si_O_Si_bridges": 40, "oxygens_on_one_Si": 16, "O_O_bonds": 0}, "structure_from_the_learned_potentials": {"cell_angstrom": [10.5, 10.5, 29.0], "elements": "Si O O Si O O O O O O O O O O Si O O O O Si O Si O Si O O O Si O O Si O Si Si O O O O O Si O O Si Si Si Si Si O O O O O O Si Si O O O Si Si Si Si O O O O O O Si Si O O O O O Hf O O Hf Hf O O O Hf Hf O Hf O Hf O O Hf O O O O O O O O O O Hf Hf O Hf O Hf Hf Hf O O Hf O O O O O O O O Hf O O O O O O Hf O O Hf O Hf Hf O Hf O Hf Hf Hf O O O O Ga O O Ga O O O O O Sm O Ga O O O Sm Ga Ga Ga", "tags": "01100000110010110111111101010010011001101110101111100110110000110000011012222112121222122211122222122121112111112111221112112121122211112221212211111111111111111111", "positions_angstrom": [[5.218, 5.362, 8.14], [1.964, 6.412, 11.648], [8.026, 4.72, 9.878], [4.324, 3.213, 6.251], [1.137, 1.319, 6.066], [6.629, 0.207, 6.269], [0.399, 10.289, 8.221], [4.559, 6.758, 7.58], [1.882, 5.511, 9.203], [7.825, 1.121, 13.616], [2.836, 3.386, 5.609], [2.194, 7.564, 6.796], [0.961, 8.245, 10.03], [7.838, 1.337, 8.386], [1.622, 3.872, 9.252], [10.08, 6.192, 10.201], [4.456, 1.588, 6.379], [8.967, 9.596, 9.642], [6.515, 5.616, 14.857], [10.184, 1.23, 11.798], [5.501, 5.382, 9.734], [4.12, 10.078, 9.48], [3.052, 0.774, 9.662], [6.637, 4.691, 10.708], [0.028, 6.51, 5.648], [9.926, 10.239, 12.353], [10.154, 7.907, 7.802], [1.162, 6.591, 10.288], [5.563, 3.87, 5.374], [4.366, 4.037, 7.673], [2.691, 1.687, 10.922], [4.326, 9.26, 6.428], [7.028, 4.199, 6.076], [9.49, 4.967, 9.306], [9.367, 9.012, 15.282], [3.38, 8.829, 8.792], [7.637, 2.713, 6.285], [4.615, 9.586, 10.956], [3.689, 1.185, 12.142], [1.472, 2.885, 6.345], [5.707, 2.629, 13.621], [6.314, 8.686, 15.64], [5.096, 8.506, 14.608], [0.607, 7.782, 6.478], [2.531, 3.984, 15.521], [0.201, 0.11, 6.599], [9.433, 7.61, 14.409], [6.758, 5.589, 12.087], [9.604, 6.264, 15.319], [6.305, 3.182, 11.039], [1.942, 5.402, 14.944], [1.792, 2.91, 7.937], [9.182, 0.542, 6.288], [6.719, 6.428, 13.455], [8.178, 0.573, 9.824], [9.522, 5.233, 7.698], [6.968, 0.515, 10.898], [2.556, 3.221, 10.445], [10.381, 8.952, 9.034], [7.81, 1.194, 6.784], [5.103, 0.162, 6.821], [3.623, 8.076, 7.367], [0.035, 3.746, 9.61], [9.256, 1.594, 10.572], [5.194, 0.178, 8.428], [0.514, 9.245, 5.764], [6.644, 5.122, 7.371], [0.252, 3.848, 5.872], [9.777, 5.136, 6.11], [3.991, 10.083, 12.368], [1.261, 7.821, 16.316], [8.309, 4.967, 5.389], [1.351, 3.771, 16.685], [5.354, 8.485, 21.801], [5.356, 5.766, 21.616], [1.858, 7.02, 23.198], [1.857, 5.767, 21.616], [5.34, 7.361, 13.43], [8.91, 5.705, 19.336], [5.352, 1.765, 23.19], [7.072, 9.774, 19.928], [3.603, 0.472, 23.554], [3.485, 10.235, 20.019], [7.104, 9.603, 22.087], [0.105, 4.358, 22.104], [1.852, 3.24, 21.808], [0.638, 9.665, 16.318], [7.101, 2.912, 23.624], [8.851, 1.765, 23.192], [8.854, 3.243, 21.811], [8.081, 3.84, 15.082], [10.416, 2.621, 17.667], [0.03, 9.758, 19.983], [7.104, 8.167, 23.62], [1.848, 0.516, 21.603], [8.858, 5.771, 21.622], [8.851, 0.518, 21.603], [1.856, 8.487, 21.8], [6.55, 4.395, 17.357], [0.102, 2.912, 23.626], [5.353, 0.514, 21.602], [1.279, 2.129, 18.997], [3.604, 4.355, 22.097], [1.666, 0.249, 19.338], [8.607, 2.054, 18.624], [5.574, 5.477, 19.388], [3.606, 8.168, 23.619], [1.907, 5.902, 19.546], [8.846, 0.133, 19.258], [5.906, 3.522, 15.28], [2.698, 7.693, 19.406], [3.686, 4.832, 19.905], [5.355, 7.019, 23.199], [8.059, 7.382, 13.56], [8.067, 6.711, 17.454], [2.374, 2.806, 14.427], [7.101, 0.47, 23.559], [3.608, 5.724, 23.571], [0.35, 7.783, 13.56], [3.734, 8.063, 15.337], [0.111, 6.67, 18.566], [3.605, 9.603, 22.083], [7.246, 4.416, 19.894], [0.104, 4.664, 20.008], [7.105, 5.724, 23.577], [6.668, 1.86, 16.32], [8.855, 8.49, 21.809], [9.473, 4.521, 17.524], [6.747, 8.125, 18.071], [5.355, 3.239, 21.805], [0.112, 5.724, 23.58], [1.851, 1.765, 23.191], [5.103, 6.812, 17.938], [5.291, 0.216, 19.48], [3.325, 7.934, 17.546], [10.07, 1.861, 15.673], [0.106, 9.605, 22.085], [0.1, 0.47, 23.56], [8.857, 7.022, 23.205], [0.624, 5.888, 16.731], [7.104, 4.357, 22.102], [5.037, 9.332, 18.025], [3.602, 2.913, 23.62], [0.109, 8.168, 23.618], [8.0, 9.759, 17.64], [8.821, 2.448, 14.333], [10.401, 0.385, 17.768], [2.488, 5.96, 17.569], [6.592, 1.805, 12.204], [4.954, 9.887, 13.682], [1.269, 1.197, 11.502], [4.07, 4.007, 15.919], [7.068, 6.977, 19.699], [5.581, 2.017, 18.951], [2.531, 6.949, 13.577], [2.276, 9.85, 17.567], [6.942, 2.719, 18.012], [10.21, 2.35, 13.048], [2.663, 9.143, 12.642], [1.278, 10.48, 14.578], [7.514, 10.462, 15.541], [8.008, 5.317, 16.25], [0.891, 9.47, 12.98], [0.964, 1.786, 14.389]]}, "structure_after_r2SCAN": {"cell_angstrom": [10.5, 10.5, 29.0], "elements": "Si O O Si O O O O O O O O O O Si O O O O Si O Si O Si O O O Si O O Si O Si Si O O O O O Si O O Si Si Si Si Si O O O O O O Si Si O O O Si Si Si Si O O O O O O Si Si O O O O O Hf O O Hf Hf O O O Hf Hf O Hf O Hf O O Hf O O O O O O O O O O Hf Hf O Hf O Hf Hf Hf O O Hf O O O O O O O O Hf O O O O O O Hf O O Hf O Hf Hf O Hf O Hf Hf Hf O O O O Ga O O Ga O O O O O Sm O Ga O O O Sm Ga Ga Ga", "tags": "01100000110010110111111101010010011001101110101111100110110000110000011012222112121222122211122222122121112111112111221112112121122211112221212211111111111111111111", "positions_angstrom": [[5.218, 5.362, 8.14], [1.928, 6.323, 11.581], [7.984, 4.667, 9.859], [4.324, 3.213, 6.251], [1.137, 1.319, 6.066], [6.629, 0.207, 6.269], [0.399, 10.289, 8.221], [4.559, 6.758, 7.58], [1.81, 5.51, 9.134], [7.879, 1.239, 13.357], [2.836, 3.386, 5.609], [2.194, 7.564, 6.796], [0.934, 8.231, 10.046], [7.838, 1.337, 8.386], [1.572, 3.875, 9.236], [10.021, 6.18, 10.182], [4.456, 1.588, 6.379], [8.968, 9.599, 9.626], [6.268, 5.618, 14.671], [10.112, 1.257, 11.704], [5.448, 5.368, 9.719], [4.107, 10.097, 9.466], [3.093, 0.833, 9.597], [6.557, 4.567, 10.606], [0.028, 6.51, 5.648], [9.816, 10.266, 12.222], [10.154, 7.907, 7.802], [1.108, 6.562, 10.252], [5.563, 3.87, 5.374], [4.366, 4.037, 7.673], [2.558, 1.67, 10.834], [4.326, 9.26, 6.428], [7.028, 4.199, 6.076], [9.448, 4.945, 9.294], [9.064, 8.898, 14.826], [3.38, 8.829, 8.792], [7.637, 2.713, 6.285], [4.506, 9.633, 10.978], [3.357, 1.136, 12.181], [1.472, 2.885, 6.345], [5.516, 2.385, 13.44], [6.225, 8.399, 15.349], [4.921, 8.328, 14.42], [0.607, 7.782, 6.478], [2.419, 3.859, 15.659], [0.201, 0.11, 6.599], [9.181, 7.501, 13.967], [6.559, 5.341, 12.03], [9.344, 6.1, 14.819], [6.199, 3.047, 10.835], [1.532, 4.944, 14.766], [1.792, 2.91, 7.937], [9.182, 0.542, 6.288], [6.469, 6.361, 13.234], [8.123, 0.54, 9.802], [9.522, 5.233, 7.698], [6.878, 0.373, 10.815], [2.473, 3.231, 10.453], [10.381, 8.952, 9.034], [7.81, 1.194, 6.784], [5.103, 0.162, 6.821], [3.623, 8.076, 7.367], [-0.013, 3.722, 9.598], [9.042, 1.663, 10.611], [5.194, 0.178, 8.428], [0.514, 9.245, 5.764], [6.644, 5.122, 7.371], [0.252, 3.848, 5.872], [9.777, 5.136, 6.11], [3.794, 10.066, 12.359], [0.756, 7.611, 15.581], [8.309, 4.967, 5.389], [1.392, 3.918, 17.006], [5.187, 8.058, 21.284], [5.188, 5.339, 21.099], [1.69, 6.594, 22.681], [1.689, 5.34, 21.099], [5.078, 7.263, 13.18], [8.746, 5.483, 18.872], [5.185, 1.338, 22.672], [6.922, 9.475, 19.388], [3.435, 0.045, 23.037], [3.364, 9.782, 19.464], [6.936, 9.176, 21.569], [-0.063, 3.931, 21.587], [1.684, 2.813, 21.29], [0.173, 9.418, 16.063], [6.933, 2.485, 23.107], [8.684, 1.338, 22.675], [8.686, 2.816, 21.294], [7.788, 3.832, 14.645], [10.395, 2.658, 17.784], [-0.147, 9.409, 19.494], [6.936, 7.74, 23.103], [1.68, 0.09, 21.086], [8.691, 5.344, 21.105], [8.683, 0.091, 21.086], [1.689, 8.06, 21.283], [6.414, 4.333, 17.082], [-0.066, 2.485, 23.108], [5.185, 0.087, 21.085], [1.474, 1.863, 18.724], [3.436, 3.928, 21.579], [1.516, -0.042, 18.923], [8.488, 1.886, 18.4], [5.429, 5.264, 18.868], [3.438, 7.742, 23.102], [1.972, 5.532, 18.982], [8.734, -0.042, 18.84], [5.742, 3.415, 15.02], [3.05, 7.127, 19.246], [3.596, 4.368, 19.327], [5.187, 6.592, 22.682], [7.773, 7.333, 13.175], [8.155, 6.67, 17.06], [2.39, 2.364, 15.008], [6.933, 0.044, 23.042], [3.44, 5.297, 23.054], [0.042, 7.656, 13.057], [3.578, 7.949, 15.211], [0.055, 6.363, 18.382], [3.438, 9.176, 21.565], [7.06, 4.07, 19.43], [-0.175, 3.982, 19.378], [6.938, 5.297, 23.059], [6.563, 1.848, 16.071], [8.688, 8.063, 21.291], [9.238, 4.428, 17.08], [6.743, 7.976, 17.636], [5.187, 2.812, 21.288], [-0.055, 5.298, 23.062], [1.683, 1.338, 22.674], [5.129, 6.694, 17.487], [5.15, 0.016, 19.016], [3.399, 7.873, 17.372], [9.997, 2.117, 15.612], [-0.062, 9.178, 21.567], [-0.068, 0.043, 23.042], [8.69, 6.595, 22.688], [0.318, 5.815, 16.356], [6.936, 3.93, 21.584], [5.04, 9.275, 17.464], [3.434, 2.486, 23.103], [-0.058, 7.741, 23.101], [8.056, 9.586, 17.141], [8.856, 2.53, 14.19], [10.352, 0.383, 17.518], [2.317, 6.187, 17.034], [6.571, 1.745, 12.029], [4.827, 9.809, 13.642], [1.077, 1.124, 11.087], [3.985, 4.179, 15.749], [6.995, 6.666, 19.246], [5.446, 1.815, 18.562], [2.197, 6.773, 13.632], [1.926, 9.344, 17.242], [6.87, 2.649, 17.809], [10.344, 2.322, 12.983], [2.512, 9.083, 12.636], [0.943, 10.303, 14.482], [7.174, 10.424, 15.064], [7.857, 5.282, 15.831], [0.712, 9.347, 12.743], [0.878, 1.642, 14.442]]}, "notes_on_the_results": {"known_limit": "Where our DFT code holds a lanthanide's 4f shell in the core, it uses pslibrary's PAW files with an added f projector. That projector was set by agreement with VASP, so a repeat in VASP isn't wholly independent. "}, "run_times": ["melt and quench of 2 cells with the learned potential PET-MAD, 64 runs (164 atoms): 2,119 to 5,181 s each on 4 vCPUs (AMD EPYC, Intel Xeon).", "r²SCAN relaxation in our DFT code, 128 runs (164 atoms): 123 to 855 s each on 16 vCPUs (AMD EPYC, Intel Xeon).", "HSE06 single point in our DFT code, 4 runs (164 atoms): 440 to 937 s each on 16 vCPUs (AMD EPYC, Intel Xeon)."]}